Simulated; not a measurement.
{"formula": "Ca2TaWN5", "space_group": "Cmc2_1", "property": "effective masses", "method": {"name": "r²SCAN without spin–orbit coupling or phonons, as the bare bands' conductivity masses, averaged over each edge's carriers at 300 K", "program": "The DFT code and BoltzTraP2 26.3.1", "known_error": "In our tests against HSE06 with spin–orbit coupling, r²SCAN's mean masses were 8% off for the electrons of 12 semiconductors and 13% off for the holes of nine, which were mostly too light."}, "notes": ["A carrier's mass is the harmonic mean over directions.", "The distance to the next band is the least at one k-point, among the states within 0.1 eV of the edge.", "Spin–orbit coupling on its heavy atoms can change the masses markedly.", "Coordinates of k are in the reciprocal axes of the conventional cell.", "The remaining notes are on the crystal's structure and ground state.", "The gap in r²SCAN is typically 20 to 30% too narrow, by our tests."], "values": {"electron_mass_mₑ": 1.4, "electron_masses_by_direction_mₑ": {"along a": 0.64, "along b": 2.4, "along c": 8.0}, "electron_density_of_states_mass_mₑ": 3.8, "effective_density_of_conduction_states_at_300_K_per_cm3": 1.9e+20, "conduction_bottom_at": "near k = (0.17, 0, 0)", "distance_to_the_next_conduction_band_eV": 0.0, "hole_mass_mₑ": 1.7, "hole_masses_by_direction_mₑ": {"along a": 1.2, "along c": 1.7, "along b": 3.2}, "hole_density_of_states_mass_mₑ": 3.5, "effective_density_of_valence_states_at_300_K_per_cm3": 1.7e+20, "valence_top_at": "near k = (0.2, 0.83, 0)", "distance_to_the_next_valence_band_eV": 0.15}, "structure": {"cell": {"a": 3.286, "b": 13.36, "c": 10.987}, "sites": [["Ca", "4a", 0, 0.0917, 0], ["Ca", "4a", 0, 0.1481, 0.3468], ["Ta", "4a", 0, 0.2284, 0.6222], ["W", "4a", 0, 0.4517, 0.2266], ["N", "4a", 0, 0.0478, 0.6367], ["N", "4a", 0, 0.2754, 0.0108], ["N", "4a", 0, 0.3138, 0.2584], ["N", "4a", 0, 0.3655, 0.6622], ["N", "4a", 0, 0.4941, 0.8765]], "relaxed_in": "r²SCAN", "starting_structure": "a calculated one from the Alexandria database"}, "ground_state": {"method": "r²SCAN", "program": "dft", "energy_above_hull_meV_per_atom": 62, "magnetic_order": "none"}, "run_times": {"this_property": ["r²SCAN single point with band energies, 6 runs (18 atoms, 81 k-points): from 13 s (bands at 36 k-points) to 36 s (bands at 320 k-points) on 16 vCPUs (AMD EPYC), summing to 2.5 min.", "r²SCAN single point with band energies (18 atoms, 81 k-points, bands at 2 k-points): 21 s on 4 vCPUs (AMD EPYC).", "BoltzTraP2, band interpolation and Boltzmann transport (18 atoms, 6 bands, 584 irreducible k-points): 29 s on 4 vCPUs (AMD EPYC).", "Together these used 43 vCPU-minutes."]}}